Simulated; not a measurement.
{"material": "La₀.₅Bi₀.₅Ga₀.₂₅In₀.₇₅O₃/Ba₀.₅Pb₀.₅Zr₀.₇₅Ti₀.₂₅O₃ on La₀.₅Bi₀.₅Ga₀.₂₅In₀.₇₅O₃(001)", "family": "junctions of perovskite oxides", "design": {"substrate": "La0.5Bi0.5Ga0.25In0.75O3", "face": "001", "first": "La0.5Bi0.5Ga0.25In0.75O3", "second": "Ba0.5Pb0.5Zr0.75Ti0.25O3"}, "junction": "La₀.₅Bi₀.₅Ga₀.₂₅In₀.₇₅O₃/Ba₀.₅Pb₀.₅Zr₀.₇₅Ti₀.₂₅O₃ on La₀.₅Bi₀.₅Ga₀.₂₅In₀.₇₅O₃(001)", "structure": "perovskite", "substrate": "La₀.₅Bi₀.₅Ga₀.₂₅In₀.₇₅O₃", "face": "(001)", "method": {"program": "dft", "version": "0.2.0 for most permittivities and relaxations of superlattices", "settings": "PAW at 520 eV. Each layer is relaxed in r²SCAN as a strained bulk crystal. Its band edges are those of a dielectric-dependent hybrid, which is PBE0 with its share of exact exchange set once to the inverse of the layer's electronic permittivity in r²SCAN. r²SCAN adds the shifts from a finer k-mesh and from spin–orbit coupling. The potentials at the atoms of an r²SCAN superlattice line up the two layers, whose middles are held while the interfaces relax, and the barriers are the mean of its two interfaces'."}, "check_against_measurements": {"summary": "The barrier for holes was compared with five measured junctions (Schafranek et al., 2011; Treske et al., 2015; Baniecki et al., 2017; Kim et al., 2019; Hoffmann et al., 2026), which are too few for a verdict. Two of the five are photoemission values that their authors think 0.3 and 0.4 eV too small, and two more junctions were left out since laboratories disagree. Its mean error was 0.58 eV in a value, more than the measured values' mean size of 0.34 eV, and 0.43 eV in a change between two junctions, which beats predicting no change (0.73 eV) only through one of the five. Two barriers calculated as 1.1 eV were measured as 0.16 and 0.30 eV, and one calculated as −0.54 eV as 0.15 eV. HSE06, which hadn't been chosen beforehand, did better on the same five, with 0.37 eV in a value and 0.16 eV in a change. The barrier for electrons did worse than predicting no change, with a mean error of 1.2 eV on six junctions, whose values were derived from valence offsets and gaps, or from tunnelling fits that their authors call underestimates (Kim et al., 2017 and 2019; Cho et al., 2021). Alloys and the gaps are unchecked.", "properties": {"barrier for holes": {"bar": "missed, with too few cases, an error in a change of 0.43 eV, against a bar of 0.35 and 0.73 for predicting no change, and an error in a value of 0.58 eV, against a bar of 0.17", "least_change_taken_as_resolved": "0.75 eV"}}, "failed": {"barrier for electrons": "an error in a change of 0.83 eV, against a bar of 0.13 and 0.27 for predicting no change"}}, "warnings": "An alloy is one small ordered cell, the interfaces are undoped, and the atoms don't vibrate. Whether a layer could be grown, or would relax its strain, separate or take another structure, is untested. Each bulk layer keeps a centre of inversion, so a ferroelectric is calculated unpolarised. The superlattice's free planes can polarise. In five junctions with a titanate, barring their moves in the plane changed the r²SCAN line-up by up to 0.05 eV. Relaxed in the DFT code's r²SCAN, eleven alloys' lattice constants lay from 0.1% below to 0.8% above the interpolated ones, so an alloy's strains can be out by that much. Two B cations in equal amounts are in rock-salt order, whose gap may be far from a random alloy's. The layers share an AO plane at one interface and a BO₂ plane at the other, and the barriers are the mean of the two. Those planes leave no charge even where the cations' valences differ, so any electron gas is left out.", "definitions": "The barrier for electrons is the second layer's conduction edge less the first's, and that for holes is the first's valence edge less the second's. Of the four methods, the last is the result, and the only one that the check against measurements speaks of. The substrate only sets the lattice in the plane. Strain is positive under tension, against a lattice that in an alloy is interpolated linearly between calculated ones.", "barriers_from_the_first_layer_into_the_second_eV": {"r²SCAN": {"electrons": -1.204, "holes": 0.221}, "HSE06": {"electrons": -1.003, "holes": 0.161}, "dielectric-dependent hybrid": {"electrons": -1.062, "holes": 0.121}, "that hybrid with spin–orbit coupling": {"electrons": -0.449, "holes": 0.113}}, "calculated_alignment": "staggered (type II)", "layers": [{"material": "La₀.₅Bi₀.₅Ga₀.₂₅In₀.₇₅O₃", "is_an_ordered_model_of_an_alloy": true, "strains_along_the_cell_vectors_in_the_plane_percent": [0.0, 0.0], "principal_strains_in_the_plane_percent": [0.0, 0.0], "strain_along_the_growth_percent": 0.66, "mean_bonds_A": {"In–O": 2.169, "Ga–O": 2.031}, "mean_B_O_B_angles_degrees": {"in the plane": 144.5, "across the plane": 144.5}, "electronic_permittivity_r2scan": 5.2, "share_of_exact_exchange": 0.192, "orbitals_of_the_edges_r2scan": {"valence": {"O 2p": 0.828, "La 5d": 0.009, "Bi 6s": 0.137}, "conduction": {"O 2s": 0.152, "O 2p": 0.203, "In 5s": 0.073, "In 5p": 0.029, "Ga 4p": 0.03, "La 5s": 0.009, "La 6s": 0.032, "La 5d": 0.013, "La 4f": 0.012, "Bi 6p": 0.441}}, "gap_eV": {"r²SCAN": 3.555, "HSE06": 4.247, "dielectric-dependent hybrid": 4.522, "that hybrid with spin–orbit coupling": 3.896}, "structure_before_relaxing_A": {"symbols": ["O", "O", "O", "O", "O", "O", "O", "O", "O", "O", "O", "O", "In", "In", "In", "Ga", "La", "Bi", "La", "Bi"], "cell": [[5.736, 0.0, 0.0], [0.0, 5.736, 0.0], [0.0, 0.0, 8.111]], "positions": [[1.2906, 1.5774, -0.202798], [4.1586, 1.2906, 0.202798], [1.5774, 4.4454, -0.202798], [4.4454, 4.1586, 0.202798], [0.286767, 0.0, 2.02775], [2.581233, 2.868, 2.02775], [1.2906, 1.5774, 4.258298], [4.1586, 1.2906, 3.852702], [1.5774, 4.4454, 4.258298], [4.4454, 4.1586, 3.852702], [-0.286767, 0.0, 6.08325], [3.154767, 2.868, 6.08325], [0.0, 0.0, 0.0], [2.868, 2.868, 0.0], [0.0, 0.0, 4.0555], [2.868, 2.868, 4.0555], [2.868, 0.0, 2.02775], [0.0, 2.868, 2.02775], [2.868, 0.0, 6.08325], [0.0, 2.868, 6.08325]]}, "structure_after_relaxing_A": {"symbols": ["O", "O", "O", "O", "O", "O", "O", "O", "O", "O", "O", "O", "In", "In", "In", "Ga", "La", "Bi", "La", "Bi"], "cell": [[5.736, 0.0, 0.0], [0.0, 5.736, 0.0], [0.001074, 0.079674, 8.164467]], "positions": [[1.104196, 1.84219, 7.588483], [3.907701, 1.069767, 0.360222], [1.829373, 4.745908, 7.804245], [4.632878, 3.973484, 0.575984], [0.579652, 0.231779, 2.060036], [2.203416, 3.068247, 2.149273], [1.205671, 1.815213, 4.558247], [3.91247, 1.251688, 3.687433], [1.824604, 4.563986, 4.477034], [4.531403, 4.000462, 3.60622], [5.157421, -0.152105, 6.104431], [3.533658, 2.747428, 6.015194], [0.0, 0.0, -0.0], [2.868, 2.868, 0.0], [0.000537, 0.039837, 4.082234], [2.868537, 2.907837, 4.082234], [2.912481, -0.244344, 2.07146], [-0.072415, 2.693409, 2.125062], [2.824593, 0.324018, 6.093007], [0.073489, 3.122265, 6.039405]]}}, {"material": "Ba₀.₅Pb₀.₅Zr₀.₇₅Ti₀.₂₅O₃", "is_an_ordered_model_of_an_alloy": true, "strains_along_the_cell_vectors_in_the_plane_percent": [-1.51, -1.51], "principal_strains_in_the_plane_percent": [-1.51, -1.51], "strain_along_the_growth_percent": 1.81, "mean_bonds_A": {"Zr–O": 2.094, "Ti–O": 1.988}, "mean_B_O_B_angles_degrees": {"in the plane": 166.5, "across the plane": 170.7}, "electronic_permittivity_r2scan": 5.49, "share_of_exact_exchange": 0.182, "orbitals_of_the_edges_r2scan": {"valence": {"O 2p": 0.779, "Pb 6s": 0.211, "Pb 6p": 0.006}, "conduction": {"O 2p": 0.011, "Zr 4d": 0.275, "Ti 3d": 0.697, "Pb 6p": 0.013}}, "gap_eV": {"r²SCAN": 2.572, "HSE06": 3.405, "dielectric-dependent hybrid": 3.581, "that hybrid with spin–orbit coupling": 3.561}, "structure_before_relaxing_A": {"symbols": ["O", "O", "O", "O", "O", "O", "O", "O", "O", "O", "O", "O", "Zr", "Zr", "Zr", "Ti", "Ba", "Pb", "Ba", "Pb"], "cell": [[5.736, 0.0, 0.0], [0.0, 5.736, 0.0], [0.0, 0.0, 8.311582]], "positions": [[1.2906, 1.5774, -0.207799], [4.1586, 1.2906, 0.207799], [1.5774, 4.4454, -0.207799], [4.4454, 4.1586, 0.207799], [0.286787, 0.0, 2.077895], [2.581213, 2.868, 2.077895], [1.2906, 1.5774, 4.36359], [4.1586, 1.2906, 3.947992], [1.5774, 4.4454, 4.36359], [4.4454, 4.1586, 3.947992], [-0.286787, 0.0, 6.233686], [3.154787, 2.868, 6.233686], [0.0, 0.0, 0.0], [2.868, 2.868, 0.0], [0.0, 0.0, 4.155791], [2.868, 2.868, 4.155791], [2.868, 0.0, 2.077895], [0.0, 2.868, 2.077895], [2.868, 0.0, 6.233686], [0.0, 2.868, 6.233686]]}, "structure_after_relaxing_A": {"symbols": ["O", "O", "O", "O", "O", "O", "O", "O", "O", "O", "O", "O", "Zr", "Zr", "Zr", "Ti", "Ba", "Pb", "Ba", "Pb"], "cell": [[5.736, 0.0, 0.0], [0.0, 5.736, 0.0], [-0.015939, -0.022388, 8.385063]], "positions": [[1.126979, 1.70623, 8.276799], [4.016217, 1.151815, -0.004316], [1.703845, 4.561797, 8.389378], [4.593083, 4.007382, 0.108263], [0.06815, 0.146248, 2.105492], [2.70184, 2.801297, 2.159575], [1.50691, 1.43643, 4.279398], [4.27326, 1.497233, 4.189035], [1.446801, 4.21638, 4.196027], [4.213152, 4.277182, 4.105665], [5.651912, -0.168636, 6.27957], [3.018221, 2.912315, 6.225487], [-0.0, -0.0, -0.0], [2.868, 2.868, -0.0], [-0.007969, -0.011194, 4.192531], [2.860031, 2.856806, 4.192531], [2.893463, -0.027541, 2.168735], [0.163532, 2.763513, 2.144003], [2.826598, 0.005154, 6.216328], [-0.179471, 2.950099, 6.241059]]}}], "superlattice": {"thicknesses_A": {"Ba₀.₅Pb₀.₅Zr₀.₇₅Ti₀.₂₅O₃": 23.1, "La₀.₅Bi₀.₅Ga₀.₂₅In₀.₇₅O₃": 26.5}, "atoms_held": [1, 3, 6, 8, 11, 14, 17, 20, 23, 26, 29, 31, 34, 36, 39, 42, 45, 48, 51, 53, 56, 59, 63, 66, 70, 73, 76, 79, 82, 85, 89, 92, 95, 98, 102, 105, 108, 111, 115, 118], "structure_before_relaxing_A": {"symbols": ["O", "O", "O", "O", "O", "O", "O", "O", "O", "O", "O", "O", "O", "O", "O", "O", "O", "O", "O", "O", "O", "O", "O", "O", "O", "O", "O", "O", "O", "O", "O", "O", "O", "Zr", "Zr", "Zr", "Zr", "Zr", "Zr", "Zr", "Zr", "Ti", "Ti", "Ti", "Ba", "Ba", "Ba", "Pb", "Pb", "Pb", "Ba", "Ba", "Pb", "Pb", "Pb", "O", "O", "O", "O", "O", "O", "O", "O", "O", "O", "O", "O", "O", "O", "O", "O", "O", "O", "O", "O", "O", "O", "O", "O", "O", "O", "O", "O", "O", "O", "O", "O", "O", "O", "O", "O", "O", "O", "O", "In", "In", "In", "In", "In", "In", "In", "In", "In", "In", "Ga", "Ga", "Ga", "La", "La", "La", "Bi", "Bi", "Bi", "La", "La", "La", "La", "Bi", "Bi", "Bi"], "cell": [[5.736, 0.0, 0.0], [0.0, 5.736, 0.0], [-0.040342, 0.197373, 49.593441]], "positions": [[1.102576, 1.925991, 49.485177], [1.126979, 1.70623, 8.276799], [1.11104, 1.683842, 16.661862], [4.000278, 1.129427, 8.380747], [3.984339, 1.107039, 16.76581], [1.719784, 4.584185, 0.004315], [1.703845, 4.561797, 8.389378], [1.687906, 4.539409, 16.774441], [4.577144, 3.984994, 8.493326], [4.561205, 3.962606, 16.878389], [0.06815, 0.146248, 2.105492], [0.052211, 0.12386, 10.490555], [0.036272, 0.101472, 18.875618], [2.70184, 2.801297, 2.159575], [2.685901, 2.778909, 10.544638], [2.669962, 2.756521, 18.929701], [1.50691, 1.43643, 4.279398], [1.490971, 1.414042, 12.664461], [1.475032, 1.391654, 21.049524], [4.27326, 1.497233, 4.189035], [4.257321, 1.474845, 12.574098], [4.241382, 1.452457, 20.959161], [1.446801, 4.21638, 4.196027], [1.430862, 4.193992, 12.58109], [1.414923, 4.171604, 20.966153], [4.213152, 4.277182, 4.105665], [4.197213, 4.254794, 12.490728], [4.181274, 4.232406, 20.875791], [5.651912, 5.567364, 6.27957], [5.635973, 5.544976, 14.664633], [3.018221, 2.912315, 6.225487], [3.002282, 2.889927, 14.61055], [2.986343, 2.867539, 22.995613], [-0.0, -0.0, 0.0], [5.720061, 5.713612, 8.385063], [5.704122, 5.691224, 16.770126], [2.852061, 2.845612, 8.385063], [2.836122, 2.823224, 16.770126], [5.728031, 5.724806, 4.192531], [5.712092, 5.702418, 12.577594], [5.696153, 5.68003, 20.962657], [2.860031, 2.856806, 4.192531], [2.844092, 2.834418, 12.577594], [2.828153, 2.81203, 20.962657], [2.893463, 5.708459, 2.168735], [2.877524, 5.686071, 10.553798], [2.861585, 5.663683, 18.938861], [0.163532, 2.763513, 2.144003], [0.147593, 2.741125, 10.529066], [0.131654, 2.718737, 18.914129], [2.826598, 5.741154, 6.216328], [2.810659, 5.718766, 14.601391], [5.556529, 2.950099, 6.241059], [5.54059, 2.927711, 14.626122], [5.524651, 2.905323, 23.011185], [1.059558, 1.720867, 24.524056], [1.060632, 1.800541, 32.688523], [1.061706, 1.880215, 40.85299], [3.864137, 1.028118, 25.460262], [3.865211, 1.107792, 33.624729], [3.866285, 1.187466, 41.789196], [3.907701, 1.069767, 0.360222], [1.784735, 4.624585, 24.739818], [1.785809, 4.704259, 32.904285], [1.786883, 4.783933, 41.068752], [4.589314, 3.931835, 25.676024], [4.590388, 4.011509, 33.840491], [4.591462, 4.091183, 42.004958], [4.632878, 3.973484, 0.575984], [0.536088, 0.19013, 27.160076], [0.537162, 0.269804, 35.324543], [0.538236, 0.349478, 43.48901], [2.159852, 3.026598, 27.249313], [2.160926, 3.106272, 35.41378], [2.162, 3.185946, 43.578247], [1.162107, 1.773564, 29.658287], [1.163181, 1.853238, 37.822754], [1.164255, 1.932912, 45.987221], [3.868906, 1.210039, 28.787473], [3.86998, 1.289713, 36.95194], [3.871054, 1.369387, 45.116407], [1.78104, 4.522337, 29.577074], [1.782114, 4.602011, 37.741541], [1.783188, 4.681685, 45.906008], [4.487839, 3.958813, 28.70626], [4.488913, 4.038487, 36.870727], [4.489987, 4.118161, 45.035194], [5.112783, 5.462572, 23.040004], [5.113857, 5.542246, 31.204471], [5.114931, 5.62192, 39.368938], [5.116005, 5.701594, 47.533405], [3.490094, 2.705779, 31.115234], [3.491168, 2.785453, 39.279701], [3.492242, 2.865127, 47.444168], [5.692436, 5.694351, 25.10004], [5.69351, 5.774025, 33.264507], [5.694584, 5.853699, 41.428974], [2.824436, 2.826351, 25.10004], [2.82551, 2.906025, 33.264507], [2.826584, 2.985699, 41.428974], [2.868, 2.868, -0.0], [5.692973, 5.734188, 29.182274], [5.694047, 5.813862, 37.346741], [5.695121, 5.893536, 45.511208], [2.824973, 2.866188, 29.182274], [2.826047, 2.945862, 37.346741], [2.827121, 3.025536, 45.511208], [2.868917, 5.450007, 27.1715], [2.869991, 5.529681, 35.335967], [2.871065, 5.609355, 43.500434], [5.620021, 2.65176, 27.225102], [5.621095, 2.731434, 35.389569], [5.622169, 2.811108, 43.554036], [2.779955, 0.202695, 23.02858], [2.781029, 0.282369, 31.193047], [2.782103, 0.362043, 39.357514], [2.783177, 0.441717, 47.521981], [0.029925, 3.080616, 31.139445], [0.030999, 3.16029, 39.303912], [0.032073, 3.239964, 47.468379]]}, "structure_after_relaxing_A": {"symbols": ["O", "O", "O", "O", "O", "O", "O", "O", "O", "O", "O", "O", "O", "O", "O", "O", "O", "O", "O", "O", "O", "O", "O", "O", "O", "O", "O", "O", "O", "O", "O", "O", "O", "Zr", "Zr", "Zr", "Zr", "Zr", "Zr", "Zr", "Zr", "Ti", "Ti", "Ti", "Ba", "Ba", "Ba", "Pb", "Pb", "Pb", "Ba", "Ba", "Pb", "Pb", "Pb", "O", "O", "O", "O", "O", "O", "O", "O", "O", "O", "O", "O", "O", "O", "O", "O", "O", "O", "O", "O", "O", "O", "O", "O", "O", "O", "O", "O", "O", "O", "O", "O", "O", "O", "O", "O", "O", "O", "O", "In", "In", "In", "In", "In", "In", "In", "In", "In", "In", "Ga", "Ga", "Ga", "La", "La", "La", "Bi", "Bi", "Bi", "La", "La", "La", "La", "Bi", "Bi", "Bi"], "cell": [[5.736, 0.0, 0.0], [0.0, 5.736, 0.0], [-0.040342, 0.197373, 49.593441]], "positions": [[1.093941, 1.830454, 49.111628], [1.126979, 1.70623, 8.276799], [1.081388, 1.700853, 16.632133], [4.000278, 1.129427, 8.380747], [3.984087, 1.121277, 16.788855], [1.711013, 4.639483, -0.318169], [1.703845, 4.561797, 8.389378], [1.67462, 4.545401, 16.734105], [4.577144, 3.984994, 8.493326], [4.532109, 3.985506, 16.907671], [0.070574, -0.074176, 2.079901], [0.052211, 0.12386, 10.490555], [0.116484, 0.124818, 18.88848], [2.942831, 2.848957, 2.21441], [2.685901, 2.778909, 10.544638], [2.538983, 2.770972, 18.916863], [1.539822, 1.415092, 4.254345], [1.490971, 1.414042, 12.664461], [1.3654, 1.481978, 21.2675], [4.278071, 1.43739, 4.183454], [4.257321, 1.474845, 12.574098], [4.102609, 1.330464, 20.842731], [1.522992, 4.242476, 4.226763], [1.430862, 4.193992, 12.58109], [1.570936, 4.368766, 21.222708], [4.321452, 4.208462, 4.09814], [4.197213, 4.254794, 12.490728], [4.276937, 4.147579, 20.716676], [5.656257, 5.54376, 6.273637], [5.635973, 5.544976, 14.664633], [3.050011, 2.910052, 6.226655], [3.002282, 2.889927, 14.61055], [3.17955, 2.770234, 22.895547], [-0.060857, 0.024242, -0.001794], [5.720061, 5.713612, 8.385063], [5.703195, 5.685147, 16.772913], [2.852061, 2.845612, 8.385063], [2.81879, 2.822787, 16.784416], [5.709574, 5.763655, 4.19215], [5.712092, 5.702418, 12.577594], [5.700454, 5.67118, 20.995445], [2.759971, 2.862833, 4.178358], [2.844092, 2.834418, 12.577594], [2.961172, 2.847665, 21.03347], [2.816435, 5.714475, 2.153938], [2.877524, 5.686071, 10.553798], [2.862233, 5.644469, 18.930452], [-0.355873, 2.95896, 2.215642], [0.147593, 2.741125, 10.529066], [0.134621, 2.671838, 18.850763], [2.825246, 5.745276, 6.226863], [2.810659, 5.718766, 14.601391], [5.494419, 2.982625, 6.242795], [5.54059, 2.927711, 14.626122], [5.867413, 2.839847, 22.981648], [1.218817, 1.585668, 24.570321], [1.060632, 1.800541, 32.688523], [1.061802, 1.878363, 40.836901], [3.920493, 1.010051, 25.397237], [3.865211, 1.107792, 33.624729], [3.856687, 1.189168, 41.784786], [3.943565, 1.053425, 0.051638], [1.817212, 4.596075, 24.735843], [1.785809, 4.704259, 32.904285], [1.777559, 4.777765, 41.0572], [4.600495, 3.92595, 25.689745], [4.590388, 4.011509, 33.840491], [4.575926, 4.101331, 42.028775], [4.694415, 3.889045, 0.107435], [0.556622, 0.172568, 27.171208], [0.537162, 0.269804, 35.324543], [0.539024, 0.356568, 43.457533], [2.183205, 3.029072, 27.262393], [2.160926, 3.106272, 35.41378], [2.156999, 3.183283, 43.572121], [1.170031, 1.777792, 29.653166], [1.163181, 1.853238, 37.822754], [1.173863, 1.907121, 45.984611], [3.890881, 1.212772, 28.769044], [3.86998, 1.289713, 36.95194], [3.868605, 1.359182, 45.142554], [1.803784, 4.525539, 29.580968], [1.782114, 4.602011, 37.741541], [1.785078, 4.716505, 45.846952], [4.511003, 3.951003, 28.710448], [4.488913, 4.038487, 36.870727], [4.509435, 4.109258, 45.084595], [5.208796, 5.656295, 22.99362], [5.119228, 5.543715, 31.203351], [5.114931, 5.62192, 39.368938], [5.172678, 5.65093, 47.520538], [3.499525, 2.700156, 31.113434], [3.491168, 2.785453, 39.279701], [3.38693, 2.927167, 47.402354], [5.735597, 5.653091, 25.098504], [5.69351, 5.774025, 33.264507], [5.688321, 5.858064, 41.421277], [2.85197, 2.80843, 25.123951], [2.82551, 2.906025, 33.264507], [2.821392, 2.986646, 41.425246], [2.812575, 2.880106, -0.017741], [5.710239, 5.726031, 29.185581], [5.694047, 5.813862, 37.346741], [5.70765, 5.915183, 45.473861], [2.843017, 2.870263, 29.183986], [2.826047, 2.945862, 37.346741], [2.744398, 3.019282, 45.496295], [2.892696, 5.457943, 27.149625], [2.869991, 5.529681, 35.335967], [2.866371, 5.613167, 43.504263], [5.64638, 2.639293, 27.242898], [5.621095, 2.731434, 35.389569], [5.606023, 2.82479, 43.578675], [2.812828, 0.161137, 23.040641], [2.787833, 0.281449, 31.196214], [2.782103, 0.362043, 39.357514], [2.735646, 0.450935, 47.475094], [0.03685, 3.079122, 31.140597], [0.030999, 3.16029, 39.303912], [-0.177336, 3.319887, 47.540438]]}}, "run_times": ["r²SCAN relaxation of a strained layer in the DFT code, 4 runs (20 atoms): 79 to 129 s each on 16 vCPUs (Intel Xeon).", "r²SCAN bands and permittivity of a strained layer in the DFT code, 2 runs (20 atoms): 136 to 194 s each on 16 vCPUs (Intel Xeon).", "r²SCAN, HSE06, dielectric-dependent hybrid and spin–orbit levels of a strained layer in the DFT code, 2 runs (20 atoms): 305 to 375 s each on 16 vCPUs (Intel Xeon).", "r²SCAN relaxation of the superlattice (120 atoms): 308 s on 16 vCPUs (Intel Xeon)."]}